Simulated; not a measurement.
{"formula": "Cs3Na3MnCl8", "space_group": "R-3m", "property": "band gap", "method": {"name": "HSE06, without phonons or spin–orbit coupling", "program": "dft"}, "notes": ["The least direct gap is taken within one spin.", "Excitations within a partly filled d shell can absorb light far below this gap.", "Coordinates of k are in the reciprocal axes of the conventional cell.", "The remaining notes are on the crystal's structure and ground state.", "r²SCAN+U+rVV10 can choose the wrong magnetic order, or give one to a crystal that really has none."], "caution": "The crystal's structure or ground state is in some doubt; see the notes after the results.", "values": {"band_gap_eV": 4.92, "gap_type": "indirect, but nearly direct", "valence_top_at": "zone-boundary point k = (0, 0.5, 1)", "conduction_bottom_at": "Γ", "least_direct_gap_eV": 4.94, "least_direct_gap_at": "Γ", "sizes_of_the_largest_moments_within_atomic_spheres_μB": {"Mn": 4.54}}, "structure": {"cell": {"a": 8.186, "c": 23.519}, "sites": [["Cs", "9d", 0.5, 0, 0.5], ["Na", "9e", 0.5, 0, 0], ["Mn", "3a", 0, 0, 0], ["Cl", "6c", 0, 0, 0.2694], ["Cl", "18h", 0.1526, 0.8474, 0.0604]], "relaxed_in": "r²SCAN+U+rVV10 (U = 1.7 eV on Mn)", "starting_structure": "a calculated one from the Alexandria database"}, "ground_state": {"method": "r²SCAN+U+rVV10", "program": "dft", "energy_above_hull_meV_per_atom": 77, "band_gap_eV": 4.11, "magnetic_order": "ferromagnetic", "kind_of_order_is_decided_in_this_method": false}, "notes_on_the_results": {"notes": ["Both edges belong to the majority spin.", "The remaining notes are on the crystal's structure and ground state.", "The magnetic order is undecided, since the lowest states are too close to rank with confidence. The spins lie 8.2 Å or more apart and hardly couple, so they would be paramagnetic at all but the lowest temperatures.", "The gap depends on the order: in r²SCAN+U+rVV10 and on the same k-points, another state, with opposed spins and no net moment, has a gap that is 0.11 eV wider."], "on_the_method": {"known_error": "We have no test on such salts of divalent manganese, and in our tests on ten ionic halides without moments, to which it gave 4 to 6 eV, HSE06 was 1.1 to 2.6 eV narrower than the measured band gap."}}, "run_times": {"this_property": ["HSE06 single point with band energies (15 atoms, 16 k-points, bands at 2 k-points, spin-polarised): 27 s on 16 vCPUs (AMD EPYC)."]}}